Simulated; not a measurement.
{"formula": "K2TlNpBr6", "space_group": "P2_1/c", "property": "refractive index and optical absorption", "method": {"name": "r²SCAN+rVV10 by independent particles, moved to HSE06's gap, without excitons, local fields, phonons or spin–orbit coupling", "program": "dft", "known_error": "We have no test on magnets, and in our tests on 54 other crystals with direct gaps over 1.2 eV, it missed the refractive index measured below the gap by 3% on average."}, "notes": ["In a magnet one shift for all transitions is crude, and those within an ion's own shell, which colour many such crystals, are missing. With Tl and Np, spin–orbit coupling could lower the edge by anything from almost nothing to about 1.2 eV, and no value from this spectrum is corrected for that. If p, d or f levels of Tl and Np form a band edge, spin–orbit coupling mixes them, which can brighten a weak or forbidden transition, though not one that parity forbids, and can shrink the spread between polarisations. r²SCAN+rVV10 misplaces the f levels of Np, so the transitions from or to them are unreliable.", "Spin–orbit coupling, which is left out, splits a partly filled f shell, and may change the gap and this spectrum markedly.", "The onsets share the error of HSE06's gap. We have no test on such magnets, and in our tests on four magnetic dioxides of actinides HSE06 missed the measured gap by 0.3 eV on average.", "Coordinates of k are in the reciprocal axes of the conventional cell.", "The remaining notes are on the crystal's structure and ground state.", "A partly filled 5f shell has several states in r²SCAN, and a calculation can end in one that is up to 0.1 eV per atom above the lowest, with another gap and another ranking of the magnetic orders.", "The ground state's moments on neptunium are the spins alone, without the orbital moments that spin–orbit coupling brings. The real moments on neptunium, and their order, may be quite different, or they may vanish.", "r²SCAN puts the filled 5f levels of neptunium too high and the empty ones too low, so the real gap may be much wider than r²SCAN's, as it was by 1.5 to 2 eV in our tests of three dioxides.", "With spin–orbit coupling a gap in r²SCAN+rVV10 is usually too narrow, so it needn't be nearer the real one than the gap without.", "r²SCAN+rVV10 can choose the wrong magnetic order, or give one to a crystal that really has none."], "caution": "Some of these results are doubtful; see the notes after them.", "structure": {"cell": {"a": 7.56, "b": 8.553, "c": 12.988, "beta": 121.71}, "sites": [["K", "4e", 0.1998, 0.0991, 0.7443], ["Tl", "2a", 0, 0, 0], ["Np", "2d", 0.5, 0, 0.5], ["Br", "4e", 0.1249, 0.1678, 0.4375], ["Br", "4e", 0.2724, 0.7078, 0.4214], ["Br", "4e", 0.4183, 0.0677, 0.261]], "relaxed_in": "r²SCAN+rVV10", "starting_structure": "a calculated one from the Alexandria database"}, "values": {"refractive_index_at_long_wavelengths": 1.78, "electronic_permittivity": 3.17, "refractive_index_at_589_nm": 1.81, "refractive_index_at_589_nm_by_polarisation": {"at 11° from c": 1.8, "at 42° from a": 1.81, "along b": 1.84}, "birefringence_at_long_wavelengths": 0.033, "birefringence_at_589_nm": 0.038, "abbe_number": 31, "onset_of_direct_absorption_at_1_per_μm_eV": 4.49, "onset_above_band_gap_eV": 0.87, "onset_of_direct_absorption_at_10_per_μm_eV": 4.76, "direct_absorption_at_589_nm_per_μm": 0, "efficiency_of_an_ideal_solar_cell_0.5_μm_thick_by_direct_absorption_percent": 0.2}, "ground_state": {"method": "r²SCAN+rVV10", "program": "dft", "energy_above_hull_meV_per_atom": 50, "magnetic_order": "ferromagnetic", "kind_of_order_is_decided_in_this_method": false}, "notes_on_the_results": {"notes": ["Every transition is moved up by 1.82 eV, which makes the least direct gap 3.72 eV, as in HSE06. The band gap in HSE06 is 3.63 eV, and without phonons nothing is absorbed between the two.", "The transition across r²SCAN+rVV10's least direct gap, at the zone-boundary point k = (0, 0.5, 0.5), is forbidden or nearly so: its Kane energy 2|p|²/m is under 0.01 eV. The first transition at that point whose mean Kane energy is 1 eV or more lies 2.52 eV higher.", "Direct absorption that is under 1 per μm, but can still matter in a thick piece, begins at the least direct gap of 3.72 eV.", "Some polarisation reaches 1 per μm at 3.88 eV, but from 3.92 to 4.43 eV none does, and only at 4.61 eV do they all. The first polarisation lies along b and the last at 17° from c, 90° apart. In between, the strongest absorption falls back to 0.00 per μm, at 4.28 eV.", "Up to 11 eV, the mean ε₂, smoothed by 0.1 eV, has peaks of 1.3 at 5.0 eV and 5.6 at 7.7 eV.", "A weaker band lies below the main absorption, and the onset at 1 per μm may be either's.", "The remaining notes are on the crystal's structure and ground state.", "The magnetic order is undecided, since the lowest states are too close to rank with confidence. The spins lie 7.6 Å or more apart and hardly couple, so they would be paramagnetic at all but the lowest temperatures."]}, "run_times": {"this_property": ["HSE06 single point with band energies, 2 runs (20 atoms, 12 k-points, bands at 6 k-points, spin-polarised): 5.0 to 10 min each on 32 vCPUs (AMD EPYC).", "PBEsol+U single point, 2 runs (20 atoms, 4 k-points, spin-polarised): 12 s to 3.9 min each on 4 vCPUs (AMD EPYC).", "PBEsol+U search for the lowest filling of the orbitals (20 atoms, 4 k-points, spin-polarised, light settings): 2.8 min on 4 vCPUs (AMD EPYC).", "r²SCAN+rVV10 single point with independent-particle optics, with its SCF unconverged (20 atoms, 64 k-points, 145 empty bands, spin-polarised): 22 min on 16 vCPUs (Intel Xeon).", "r²SCAN+rVV10 single point with independent-particle optics, 2 runs (20 atoms, 64 k-points, spin-polarised): 17 min (1 k-point for the optics, 65 empty bands) and 43 min (145 empty bands, k·p interpolation between the k-points) on 16 vCPUs (Intel Xeon).", "Together these used 30 vCPU-hours."]}}